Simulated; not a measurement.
{"material": "amorphous Ge₃₁Te₄₈Se₂₁", "nominal_atomic_percent": {"Ge": 31.0, "Se": 21.0, "Te": 48.0}, "how_its_cells_were_made": "A learned potential (a NEP) cooled 6 melts of about 100 atoms (starting temperature 1200 K) at 0.7 K/ps, under 0.3 GPa, and another, PET-MAD, annealed them. VASP, in r²SCAN+rVV10 without spin, then relaxed each glass's atoms and volume at 0 K. The melts were cooled under a load, which was chosen to bring six trial glasses near their measured densities. So fast a quench leaves more disorder than a real glass has, and the composition may really crystallise or unmix.", "cell": "Number 4 of 6. One cell's values scatter about the glass's.", "atoms_in_the_cell": {"Ge": 31, "Se": 21, "Te": 48}, "structure": {"method": "A learned potential's quench, last relaxed in r²SCAN+rVV10 by our DFT code.", "cubic_cell_side_angstrom": 14.893, "positions_angstrom": {"Ge": [[12.21, 7.71, 11.84], [2.39, 6.04, 7.15], [1.88, 2.78, 11.4], [9.02, 0.73, 11.93], [2.64, 12.15, 9.22], [5.17, 12.19, 6.77], [8.75, 14.3, 2.83], [8.51, 12.63, 6.42], [12.79, 12.44, 7.16], [10.71, 0.02, 4.38], [14.04, 4.78, 3.05], [7.02, 14.86, 13.22], [2.74, 7.91, 13.65], [5.42, 2.45, 11.0], [7.39, 2.73, 9.52], [12.82, 11.25, 13.64], [1.54, 12.36, 7.09], [7.38, 9.75, 4.0], [4.75, 9.87, 11.3], [13.89, 5.25, 6.89], [7.53, 6.0, 3.5], [3.41, 11.08, 0.45], [4.54, 2.64, 14.49], [0.01, 14.65, 9.42], [11.51, 6.05, 3.29], [9.76, 12.9, 14.29], [6.04, 5.64, 6.98], [6.77, 9.7, 9.81], [10.69, 9.92, 9.54], [11.34, 6.57, 14.71], [0.4, 7.82, 4.5]], "Se": [[2.17, 8.15, 6.06], [4.85, 7.86, 12.55], [8.42, 0.56, 9.64], [13.21, 7.17, 5.54], [1.03, 6.28, 2.81], [12.62, 14.0, 8.95], [6.41, 13.75, 5.56], [2.92, 8.81, 0.96], [14.58, 10.9, 7.31], [5.21, 0.19, 11.74], [1.63, 5.17, 11.65], [12.09, 4.19, 7.92], [10.21, 14.7, 0.85], [5.33, 4.06, 12.74], [10.83, 10.87, 14.85], [1.33, 13.25, 10.86], [4.33, 6.3, 8.53], [12.19, 7.8, 1.67], [4.78, 13.11, 8.96], [10.12, 7.8, 13.09], [0.53, 5.75, 8.62]], "Te": [[1.01, 14.89, 7.02], [0.34, 10.18, 3.39], [13.44, 13.79, 13.5], [14.85, 3.35, 5.3], [1.97, 5.49, 14.19], [1.02, 9.29, 12.25], [14.8, 2.72, 1.55], [12.52, 10.95, 3.46], [8.75, 11.03, 10.92], [10.31, 3.85, 5.92], [2.81, 9.55, 9.55], [3.19, 14.57, 1.46], [9.23, 7.71, 4.5], [2.24, 1.58, 13.69], [11.36, 7.44, 9.3], [9.9, 0.06, 6.76], [12.7, 2.93, 14.69], [4.03, 11.87, 12.87], [9.96, 4.72, 1.1], [7.68, 6.5, 0.93], [5.12, 2.29, 3.56], [9.3, 4.35, 10.25], [6.47, 2.98, 7.09], [5.25, 6.54, 4.64], [1.26, 12.61, 0.83], [3.43, 2.43, 9.35], [11.82, 2.44, 4.06], [6.86, 9.49, 1.37], [6.46, 9.9, 7.2], [9.34, 11.81, 3.83], [2.65, 4.03, 5.55], [3.12, 11.66, 5.22], [10.99, 10.59, 7.02], [6.56, 1.2, 0.53], [7.35, 7.18, 10.31], [5.26, 11.78, 2.12], [14.38, 2.01, 10.6], [10.99, 13.69, 12.02], [9.49, 3.13, 12.71], [8.12, 3.51, 3.72], [12.82, 10.43, 11.08], [13.16, 5.34, 13.25], [2.71, 0.74, 3.95], [14.57, 9.69, 14.75], [4.1, 4.11, 1.71], [7.28, 12.34, 13.75], [13.09, 13.41, 4.65], [8.32, 6.75, 7.76]]}}, "density": {"method": "The volume that VASP's r²SCAN+rVV10 gave after the learned potential's quench.", "known_error": "It was about 4% under the measured density in 32 chalcogenide glasses and films.", "g_per_cm3": 5.04}, "thermal_conductivity": {"method": "Calculated by the harmonic theory of Allen and Feldman, in r²SCAN+rVV10 without spin, by our plane-wave PAW DFT code. That relaxed the cell's atoms again at its volume, to 0.003 eV/Å, and found its force constants by perturbation theory, at 300 eV and Γ. They were interpolated to 4×4×4 wavevectors. The long-ranged forces of the Born charges are left out in this cell, where the filled and empty levels at that k-point, which may be a defect's, lie within 0.5 eV, and the levels there are smeared by 0.05 eV. A mode's diffusivity sums its couplings to the others by the heat flux, and we gave that sum's delta function a Gaussian's standard deviation of 0.31 meV, which is four spacings of the lower half of the modes. The modes have Bose–Einstein statistics, and the structure is frozen at every temperature. Anharmonicity, the long free paths of sound waves, any electrons' heat and a film's interfaces are left out.", "known_error": "It usually reads low, and it failed its check on changes. For about 35 chalcogenide glasses and films at room temperature, it gave a median of about 0.75 of the measured value, and 0.6 to 1.15 for eight in ten. Most bulk selenides read about 0.7, as did Ge₂Sb₂Te₅, the best-measured film, while one laboratory's films and two Te-rich glasses mostly read high. It followed the changes among bulk Ge–Ga–Se glasses, but among like tellurides it did worse than assuming none. Other temperatures are unchecked, and many such glasses soften or crystallise below 600 K.", "at_300_k_w_per_m_k": 0.13, "along_x_y_and_z_at_300_k_w_per_m_k": [0.156, 0.115, 0.12], "by_temperature_w_per_m_k": {"100 K": 0.122, "150 K": 0.127, "200 K": 0.129, "250 K": 0.13, "300 K": 0.13, "400 K": 0.131, "500 K": 0.131, "600 K": 0.131}}, "run_times": ["r²SCAN+rVV10 relaxation, perturbation theory and Allen–Feldman sums in our DFT code (100 atoms): 2,577 s on 16 vCPUs (AMD EPYC)."]}